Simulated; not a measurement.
{"formula": "Sr2GaSbO6", "space_group": "Fm-3m", "property": "Seebeck coefficient against doping and temperature", "of": {"carriers": "holes"}, "method": {"name": "Boltzmann equation at a constant relaxation time, on HSE06's bands with spin–orbit coupling, as our own script fitted them to its levels and r²SCAN's", "program": "The DFT code and BoltzTraP2 26.3.1", "known_error": "In our only tests with gaps over 1 eV in r²SCAN, on three oxides and TiCoSb, whose gaps reach 2.2 eV, it fell short of all 14 measured coefficients, typically by a third."}, "notes": ["BoltzTraP2 interpolated the bands from 66 k-points that symmetry leaves distinct, and misses further points near the edges by about 1 meV.", "Each mass is that of one parabolic band with as many holes and the same conductivity or Seebeck coefficient.", "While one sign of carrier conducts, the coefficient depends on how the relaxation time changes with energy, and not on its length. The second set of values has scattering in proportion to the density of states, which in doped crystals missed measurements by more, nearly always falling short, and sometimes had the wrong sign.", "Doping only moves the Fermi level in the static crystal's bands, which is crude at 10²¹ per cm³. Phonon drag and polarons are left out, and whether the crystal can be so doped or so heated isn't calculated.", "The remaining notes are on the crystal's structure and ground state.", "A real form can lie above another if it is made at high pressure or temperature. DFT can also misrank two forms, as r²SCAN puts rutile above anatase, and hcp Co above bcc.", "The gap in r²SCAN is typically 20 to 30% too narrow, by our tests."], "caution": "Some of these results are doubtful; see the notes after them.", "structure": {"cell": {"a": 7.875}, "sites": [["Sr", "8c", 0.25, 0.25, 0.25], ["Ga", "4a", 0, 0, 0], ["Sb", "4b", 0.5, 0.5, 0.5], ["O", "24e", 0.2501, 0, 0]], "relaxed_in": "r²SCAN", "starting_structure": "a calculated one from the Materials Project"}, "values": {"net_doping_per_cm3": [1e+18, 1e+19, 1e+20, 1e+21], "seebeck_coefficient_microvolt_per_K": {"300 K": [706, 508, 313, 138], "600 K": [791, 593, 395, 202], "900 K": [830, 632, 434, 237]}, "seebeck_coefficient_with_scattering_by_density_of_states_microvolt_per_K": {"300 K": [631, 434, 245, 101], "600 K": [745, 546, 350, 170], "900 K": [797, 598, 401, 210]}, "conductivity_over_relaxation_time_1e18_per_ohm_m_s": {"300 K": [0.016, 0.16, 1.6, 16], "600 K": [0.015, 0.15, 1.5, 15], "900 K": [0.014, 0.14, 1.4, 14]}, "fermi_level_below_the_valence_band_top_eV": {"300 K": [-0.14, -0.08, -0.02, 0.07], "600 K": [-0.34, -0.22, -0.1, 0.03], "900 K": [-0.56, -0.39, -0.21, -0.01]}, "conductivity_mass_in_electron_masses": {"300 K": [1.7, 1.7, 1.7, 1.8], "600 K": [1.8, 1.8, 1.8, 1.9], "900 K": [2.0, 2.0, 2.0, 2.0]}, "seebeck_mass_in_electron_masses": {"300 K": [5.2, 5.2, 5.2, 5.4], "600 K": [5.0, 5.0, 5.0, 4.9], "900 K": [4.5, 4.5, 4.5, 4.4]}, "highest_power_factor_over_relaxation_time_1e10_W_per_m_K2_s": {"300 K": 30, "600 K": 61, "900 K": 78}, "doping_at_that_power_factor_per_cm3": {"300 K": 1e+21, "600 K": 1e+21, "900 K": 1e+21}, "seebeck_coefficient_at_that_power_factor_microvolt_per_K": {"300 K": 138, "600 K": 202, "900 K": 237}, "gap_of_these_bands_eV": 2.96}, "ground_state": {"method": "r²SCAN", "program": "dft", "energy_above_hull_meV_per_atom": 6, "magnetic_order": "none"}, "notes_on_the_results": {"notes": ["The bands are r²SCAN's, corrected by a fit to HSE06's own levels at 52 k-points. Near the edges the fit misses a point that is left out of it by about 2 meV, on average.", "The bands have a gap of 2.96 eV, against a gap of 1.94 eV in r²SCAN with spin–orbit coupling.", "Within 0.3 eV of their top, the valence bands have maxima at Γ (one valley, shared by 2 bands) and at Γ (one valley, 0.02 eV lower).", "The highest power factor is sought among the dopings of 10¹⁷ to 10²¹ per cm³ that give the coefficient the carriers' own sign, and leave the Fermi level within 0.5 eV of the gap. At 300, 600 and 900 K it is still rising at one of those limits.", "The remaining notes are on the crystal's structure and ground state.", "The crystal lies 6 meV per atom above another structure of this formula, one from the Materials Project in space group I4/m."]}, "run_times": {"this_property": ["r²SCAN+SOC single point with band energies, 3 runs (10 atoms, 4×4×4 k-mesh): from 10 s (bands at 4 k-points) to 16 s (bands at 20 k-points) on 4 vCPUs (AMD EPYC), summing to 39 s.", "r²SCAN+SOC single point with band energies (10 atoms, 4×4×4 k-mesh, bands at 64 k-points): 15 s on 16 vCPUs (AMD EPYC).", "Gaussian-process model of a hybrid's correction to the bands, 3 runs: 1 to 2 s each on 4 vCPUs (AMD EPYC), summing to 4 s.", "HSE06+SOC single point with band energies, 2 runs (10 atoms, 3×3×3 k-mesh, light settings): 35 s (bands at 20 k-points) and 53 s (bands at 28 k-points) on 16 vCPUs (AMD EPYC).", "BoltzTraP2, band interpolation and Boltzmann transport (10 atoms, 10 bands, 66 irreducible k-points): 12 s on 4 vCPUs (AMD EPYC).", "BoltzTraP2, band interpolation and search for valleys (10 atoms, 10 bands, 66 irreducible k-points): 3 s on 4 vCPUs (AMD EPYC).", "Together these used 31 vCPU-minutes."]}}